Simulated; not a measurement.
{"material": "A free film of cubic (Fm-3m) HfO2 with (100) faces, 6 layers of cations thick, at its crystal's own lattice, bare", "series": ["A free film of HfO2, about 1.5 nm thick, at its crystal's own lattice, bare. What changes is the phase and its face.", "A free film of HfO2 with faces that come from the fluorite cube's {100}, 6 layers of cations thick, at its crystal's own lattice, bare. What changes is the phase and its face.", "A free film of a compound in the phase cubic (Fm-3m) with (100) faces, 6 layers of cations thick, at its crystal's own lattice, bare. What changes is the compound.", "A free film of cubic (Fm-3m) HfO2 with (100) faces, at its crystal's own lattice, bare. What changes is the thickness.", "A free film of cubic (Fm-3m) HfO2 with (100) faces, 6 layers of cations thick, at its crystal's own lattice, with both faces ended alike. What changes is the ending."], "method": "Plane-wave PAW DFT in VASP 6.6.1, with static nuclei and a 600 eV cutoff, on a neutral periodic film of Hf12O24 with 14 Å of vacuum and a dipole correction. It was cut from the crystal's r²SCAN+rVV10 structure (indexed on a cell of 5.040, 5.040 and 5.040 Å at 90.0°, 90.0° and 90.0°), with a face of 5.040 × 5.040 Å at 90.0°. Energies are on a 2×2 k-mesh that is shifted off Γ. Levels are on a 2×2 one with Γ, which can miss a band's edge, and so are HSE06's energies, as differences from r²SCAN+rVV10's. One-shot HSE06 is HSE06's energy and levels on r²SCAN+rVV10's orbitals, without self-consistency. There is no vibrational energy, substrate or electrode. The learned potential PET-MAD, with an electrostatic term of ours, relaxed 153 arrangements of a face on 1 cut between the layers of cations, with the inside held, and then 32 whole films. It also relaxed 3 starts made from the forms that like films take at another thickness or strain, in a smaller cell or in a like compound. With steps from PET-MAD, r²SCAN+rVV10 relaxed 5 structures, and this is the lowest that keeps the phase. The others ended -2.52, -2.52, -3.25 and -4.69 eV from it. No larger cell was searched, and no other phase unless this film or a like one fell into it. It was held to the symmetry that it was cut with. The other functionals' values are single points on that structure and on its crystal's. By our own marks, a film keeps its phase if at most a twentieth of its middle layers' bonds break, as few are new, and as vectors they lie within 0.11 Å of the crystal's on average. A bond that moves by over 1.2 Å counts as broken.", "known_errors": ["r²SCAN+rVV10's bare surface energies, as means over Wulff shapes, against 17 measured on oxides, nearly all by calorimetry on powders: 28% off on average (our mark is 25%), and 7 are too large in size; the changes between them are 79% off (mark 50%), and 37 of 49 go the right way. This missed our marks. The measurements disagree too: monoclinic ZrO2 has 3.45 J/m² by its heat of solution (Radha et al., 2009), and 1.93 by that of adsorbing water (Drazin and Castro, 2015).", "r²SCAN+rVV10's shifts of the outer atoms, against 18 from diffraction on TiO2, Al2O3, MgO and ZnO: 64% off on average (our mark is 40%), and 12 are too large in size; 16 of 18 have the right sign. This missed our marks.", "The crystals' ionisation energies in HSE06, one-shot or self-consistent, against 9 from photoemission on oxides and GaN: 7% off on average (our mark is 10%), and 3 are too large in size; the changes between them are 71% off (mark 50%), and 24 of 27 go the right way. This missed our marks.", "A search with twice the effort, from another seed, found a lower form, by over 0.02 J/m², in 0 of 40 bare films that keep their phase. The largest gain was 0.00 J/m², or 0% of their mean surface energy.", "The records give the forms so found, but a film with no such start may have missed as much.", "In PBEsol, Quantum ESPRESSO's energies for each area differ from VASP's by 1.1% on average, in 82 of our bare films.", "On average over the 348 of our bare HfO2 films that had both, one-shot HSE06 differs from self-consistent HSE06 by 0.3% in the energy for each area, +0.05 eV (+0.6%) in the ionisation energy and +0.13 eV (+2.5%) in the gap.", "Another code, our DFT code, with its own PAW files, puts the polar, antipolar and tetragonal crystals' r²SCAN+rVV10 energies over the monoclinic's within 2.1 meV per cation of VASP's, and within 3.5%."], "thickness_at_the_crystal's_density_nm": 1.51, "r²SCAN+rVV10_phase": "Of the 48 bonds that its middle has as cut, it has broken 0, and it has made 0 new. As vectors they lie 0.08 Å from the crystal's. The coordination there is 7.9. So it keeps its phase, but only while its symmetry is held. Without its symmetry, the lowest film that was found lies 4.69 eV a cell (391 meV per cation) lower in r²SCAN+rVV10, at the same lattice. Of the 48 bonds that that one's middle has as cut, it has broken 0, and it has made 0 new. As vectors they lie 0.30 Å from the crystal's. The coordination there is 6.3. So it has left its phase, as it was cut. Of the compound's crystals that we calculated, each turned and strained to fit, the nearest to its middle is tetragonal (P4₂/nmc), with the atoms a root-mean-square 0.04 Å off, and the next is cubic P-43m (the rhombohedral R3m phase before any strain), at 0.19 Å.", "energies": {"about": "The film's energy over that of its crystal, for the area of its two faces, so it's their mean.", "surface_energy_J_per_m2": {"r²SCAN+rVV10": 2.968, "r²SCAN": 2.68, "PBEsol": 2.511, "LDA": 2.75, "one-shot HSE06": 2.511, "HSE06": 2.504, "spread_as_percent_of_the_main_value": 16}, "the_compound's_usual_phase": "monoclinic (P2₁/c)", "the_film's_energy_over_that_phase's_crystal_meV_per_cation": {"r²SCAN+rVV10": 987.3, "r²SCAN": 941.4, "PBEsol": 866.8, "LDA": 892.6, "one-shot HSE06": 901.7, "HSE06": 898.8}, "its_own_crystal's_part_of_that_meV_per_cation": {"r²SCAN+rVV10": 203.1, "r²SCAN": 233.2, "PBEsol": 203.4, "LDA": 166.0, "one-shot HSE06": 238.1, "HSE06": 237.2}}, "r²SCAN+rVV10_stress": {"about": "The film's stress beyond its crystal's, as the mean of its two faces. It's positive where a face would shrink, and x is along the cell's first axis.", "surface_stress_N_per_m": {"xx": -7.25, "yy": -1.03, "xy": 0.0}}, "levels_eV": {"the_top's_vacuum_over_the_bottom's": {"r²SCAN+rVV10": 0.0, "r²SCAN": 0.0, "PBEsol": 0.0, "LDA": 0.0, "HSE06": 0.0}, "about_the_edges": "Against the vacuum beside each face. The film's own edges are its last filled and first empty levels, wherever in the film they lie. The crystal's edges are those of the bulk, placed by the mean potential at the middle layers' cations, so they leave out surface states and confinement.", "the_film's_own_edges": {"r²SCAN+rVV10": {"top": {"ionisation_energy": 6.88, "electron_affinity": 4.36}, "bottom": {"ionisation_energy": 6.88, "electron_affinity": 4.36}, "gap": 2.52}, "one-shot HSE06": {"top": {"ionisation_energy": 7.63, "electron_affinity": 3.94}, "bottom": {"ionisation_energy": 7.63, "electron_affinity": 3.94}, "gap": 3.69}, "HSE06": {"top": {"ionisation_energy": 7.6, "electron_affinity": 4.04}, "bottom": {"ionisation_energy": 7.6, "electron_affinity": 4.04}, "gap": 3.57}}, "the_crystal's_edges": {"r²SCAN+rVV10": {"top": {"ionisation_energy": 8.12, "electron_affinity": 3.85}, "bottom": {"ionisation_energy": 8.12, "electron_affinity": 3.85}, "gap": 4.27}, "one-shot HSE06": {"top": {"ionisation_energy": 8.82, "electron_affinity": 3.39}, "bottom": {"ionisation_energy": 8.82, "electron_affinity": 3.39}, "gap": 5.43}, "HSE06": {"top": {"ionisation_energy": 8.86, "electron_affinity": 3.53}, "bottom": {"ionisation_energy": 8.86, "electron_affinity": 3.53}, "gap": 5.33}}}, "r²SCAN+rVV10_structure": {"about": "Coordinations are Hoppe's effective ones, with their weighted bond lengths. An anion's charge is Bader's, with its hydrogens'. A face's anions are those down to 1.2 Å under its outer layer of cations.", "space_group_within_0.05_A": "Pbcm", "its_cut_leaves_two_like_faces": true, "the_crystal": {"coordination": 8.0, "bond_A": 2.182, "bader_charge_e": 2.7, "anions": ["8 O on 4 cations at 2.18 Å, -1.35 e"]}, "layers_of_cations_from_the_top": {"coordination": [5.3, 7.7, 7.9, 7.9, 7.7, 5.3], "bond_A": [2.05, 2.176, 2.178, 2.178, 2.176, 2.05], "bader_charge_e": [2.55, 2.69, 2.69, 2.69, 2.69, 2.55]}, "spacings_between_them_A": [2.447, 2.543, 2.511, 2.543, 2.447], "their_changes_from_the_crystal's_percent": [-2.9, 0.9, -0.3, 0.9, -2.9], "each_face's_anions_and_any_foreign_ones_inside": {"top": ["2 O on 2 cations at 1.95 Å, -1.20 e", "2 O on 4 cations at 2.24 Å, -1.39 e"], "bottom": ["2 O on 2 cations at 1.95 Å, -1.20 e", "2 O on 4 cations at 2.24 Å, -1.39 e"]}, "cell_A": [[5.04, 0.0, 0.0], [0.0, 5.04, 0.0], [0.0, 0.0, 28.7]], "fractional_positions": {"O": "0.7500 0.2500 0.7569; 0.2500 0.2500 0.7569; 0.7500 0.7500 0.6819; 0.2500 0.7500 0.6819; 0.2500 0.2500 0.6700; 0.7500 0.2500 0.6700; 0.2500 0.7500 0.5898; 0.7500 0.7500 0.5898; 0.7500 0.2500 0.5860; 0.2500 0.2500 0.5860; 0.7500 0.7500 0.5014; 0.2500 0.7500 0.5014; 0.2500 0.2500 0.4986; 0.7500 0.2500 0.4986; 0.2500 0.7500 0.4140; 0.7500 0.7500 0.4140; 0.7500 0.2500 0.4102; 0.2500 0.2500 0.4102; 0.7500 0.7500 0.3300; 0.2500 0.7500 0.3300; 0.2500 0.2500 0.3181; 0.7500 0.2500 0.3181; 0.2500 0.7500 0.2431; 0.7500 0.7500 0.2431", "Hf": "0.0000 0.4417 0.7176; 0.5000 0.0583 0.7176; 0.0000 0.9823 0.6324; 0.5000 0.5177 0.6324; 0.0000 0.4890 0.5438; 0.5000 0.0110 0.5438; 0.0000 0.9890 0.4562; 0.5000 0.5110 0.4562; 0.0000 0.4823 0.3676; 0.5000 0.0177 0.3676; 0.0000 0.9417 0.2824; 0.5000 0.5583 0.2824"}}, "run_times": ["a crystal's r²SCAN+rVV10 relaxation in VASP, with steps from PET-MAD, 6 runs (12 atoms): 264 to 519 s each on 8 vCPUs (AMD EPYC).", "a search of the faces with the learned potential PET-MAD, 2 runs (36 atoms): 321 to 446 s each on 16 vCPUs (AMD EPYC).", "a film's r²SCAN+rVV10 relaxation in VASP, with steps from PET-MAD, 8 runs (36 atoms): 483 to 2,210 s each on 16 vCPUs (AMD EPYC, Intel Xeon).", "relaxations with the learned potential PET-MAD (36 atoms): 61 s on 8 vCPUs (AMD EPYC).", "a film's single points in VASP, in r²SCAN+rVV10, r²SCAN, PBEsol and the LDA, with Bader's charges by critic2 (36 atoms): 475 s on 16 vCPUs (Intel Xeon).", "a film's one-shot HSE06 single point in VASP, after one in r²SCAN+rVV10 (36 atoms): 332 s on 16 vCPUs (AMD EPYC).", "a film's HSE06 single point in VASP, after one in r²SCAN+rVV10 (36 atoms): 1,331 s on 32 vCPUs (AMD EPYC).", "a crystal's single points in VASP, in r²SCAN+rVV10, r²SCAN, PBEsol and the LDA, with Bader's charges by critic2, 2 runs (12 atoms): 157 to 262 s each on 8 vCPUs (AMD EPYC).", "a crystal's one-shot HSE06 single point in VASP, after one in r²SCAN+rVV10, 3 runs (12 atoms): 78 to 137 s each on 8 vCPUs (AMD EPYC, Intel Xeon).", "a crystal's HSE06 single point in VASP, after one in r²SCAN+rVV10 (12 atoms): 852 s on 16 vCPUs (AMD EPYC).", "a crystal's HSE06 single point in VASP, after one in r²SCAN+rVV10, 2 runs (12 atoms): 523 to 583 s each on 32 vCPUs (AMD EPYC, Intel Xeon).", "a crystal's r²SCAN+rVV10 relaxation in VASP, with steps from PET-MAD, 3 runs (12 to 24 atoms): 415 to 482 s each on 16 vCPUs (AMD EPYC).", "a crystal's single points in VASP, in r²SCAN+rVV10, r²SCAN, PBEsol and the LDA, with Bader's charges by critic2 (12 atoms): 176 s on 16 vCPUs (AMD EPYC)."]}